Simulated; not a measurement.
{"formula": "Sn3F8", "space_group": "P2_1/c", "property": "point defect", "of": {"defect": "S on F's site", "site": ["F", "4e", 0.3052, 0.0408, 0.1441]}, "method": {"name": "r²SCAN+rVV10 supercell at one k-point, searched from several starting structures in PBEsol, relaxed in VASP, given its energies by single points in our DFT code, corrected for its size, and set against HSE06's band edges", "program": "VASP 6.6.1 for the supercells' structures, with our DFT code for their energies, our DFT code for the band edges and the permittivity, and pydefect 0.10.1 for the correction", "known_error": "Twenty-four acceptors' levels were 0.26 eV from measured ones on average, and mostly too deep; formation energies were 0.5 eV off for Schottky and Frenkel pairs, nearly all in halides, and a like calculation of neutral oxygen vacancies was 0.8 eV off. All those tests but the oxygen vacancies' had VASP's energies for the supercells, and not our DFT code's. The cells weren't relaxed again in our DFT code, which would usually change the energies only slightly. A capture's relaxation and emission peak are more sensitive to that."}, "notes": ["Charges from +3 to −1 were calculated, in a supercell of 88 atoms whose images lie 10.6 Å apart. There, at one mean-value k-point, away from Γ, VASP relaxed 18 defect structures with PBEsol, and then, with r²SCAN+rVV10, the best at each charge that the defect held. A relaxation stops, often at its first step in the second functional, once it is predicted to gain under 4 meV more in the first or 8 meV in the second, and that gain is counted. One that runs out of steps may have up to 50 meV left. The size correction (after Kumagai and Oba) uses a static permittivity of 7 to 25 by axis. Of three sites it is on the one that is lowest at a charge of −1, by 0.32 and 0.42 eV in PBEsol. Its other charges were started only there, and on another site its levels may differ. Of the four sites that F has, only three were calculated.", "The remaining notes are on the crystal's structure and ground state.", "The gap of a halide in r²SCAN+rVV10 is typically 25 to 35% too narrow, by our tests."], "caution": "Some of these results are doubtful; see the notes after them.", "structure": {"cell": {"a": 5.044, "b": 5.278, "c": 13.371, "beta": 112.07}, "sites": [["Sn", "2a", 0, 0, 0], ["Sn", "4e", 0.3165, 0.0501, 0.3326], ["F", "4e", 0.086, 0.1115, 0.753], ["F", "4e", 0.1114, 0.1813, 0.4458], ["F", "4e", 0.2696, 0.6917, 0.4551], ["F", "4e", 0.3052, 0.0408, 0.1441]], "relaxed_in": "r²SCAN+rVV10", "starting_structure": "a calculated one from the Materials Project"}, "values": {"host_band_gap_eV": 4.5, "stable_charges": [3, 2, 1, 0, -1], "transition_levels": [{"charges": "+3/+2", "above_valence_band_eV": 0.39, "below_conduction_band_eV": 4.12}, {"charges": "+2/+1", "above_valence_band_eV": 0.98, "below_conduction_band_eV": 3.52}, {"charges": "+1/0", "above_valence_band_eV": 1.69, "below_conduction_band_eV": 2.81}, {"charges": "0/-1", "above_valence_band_eV": 1.73, "below_conduction_band_eV": 2.78}], "formation_energy_with_fermi_level_at_valence_band_top_eV": {"+3": -1.58, "+2": -1.19, "+1": -0.21, "0": 1.48, "-1": 3.2}, "formation_energy_with_fermi_level_in_mid_gap_eV": 0.95, "growth_for_these_energies": {"favours_the_defect": "most", "chemical_potentials_from_elements_at_0_K_eV": {"S": 0.0, "F": -3.01}, "in_equilibrium_with": ["elemental S", "solid SnS₂ from the Materials Project"]}, "unpaired_electrons": {"+3": 0, "+2": 1, "+1": 0, "0": 1, "-1": 0}, "capture_of_a_carrier": {"charge_before": 0, "captures": "electron", "zero_phonon_line_eV": 2.78, "relaxation_energy_eV": 1.23, "mean_phonon_energy_meV": 44, "huang_rhys_factor": 28.1, "classical_barrier_to_nonradiative_capture_eV": 0.49, "emission_peak_if_radiative_eV": 1.55, "emission_width_at_300_K_eV": 0.66}}, "ground_state": {"method": "r²SCAN+rVV10", "program": "our DFT code", "energy_above_hull_meV_per_atom": 0, "magnetic_order": "none"}, "notes_on_the_results": {"notes": ["Aligned by the mean electrostatic potential, HSE06's valence-band top lies 0.39 eV below r²SCAN+rVV10's, and its conduction-band bottom 0.37 eV above r²SCAN+rVV10's, whose gap is 3.75 eV with the supercell's settings. These values leave out spin–orbit coupling, which hardly changes the ground state's gap. Unless it is said below, a deep level stays put while those edges move, so its depth changes by that edge's shift.", "The formation energies and levels are from single points in our DFT code with r²SCAN+rVV10, at the same k-point, on the structures that VASP relaxed: the perfect cell's and the defect's at charges of +3, +2, +1, 0 and −1. The elements' energies are our DFT code's too, as the chemical potentials are. The structures, the spins, the orbitals that decide which states count and the relaxation that follows a capture are VASP's. So are r²SCAN's own gap and band edges above, and the energy by which the perfect crystal traps a carrier, which therefore compares only roughly with the energies here.", "At a charge of −1, it has 2 Sn at 2.34 to 2.63 Å and 1 F at 2.80 Å, where F had 2 Sn at 1.98 to 2.50 Å and 1 F at 2.97 Å, and lies 0.5 Å off the site. At a charge of 0, with one unpaired electron and 74% of the atoms' spin on one Sn and one S, it has 2 Sn at 2.43 to 2.51 Å and 2 F at 2.80 to 2.93 Å, where F had 2 Sn at 1.98 to 2.50 Å and 2 F at 2.97 to 3.02 Å, and lies 0.6 Å off the site. At a charge of +1, it has 3 Sn at 2.42 to 2.88 Å and 2 F at 2.88 Å, where F had 2 Sn at 1.98 to 2.50 Å and 1 F at 3.02 Å, and lies 0.8 Å off the site, and one F atom has moved 1.0 Å towards the defect's site. At a charge of +2, with one unpaired electron and 66% of the atoms' spin on one Sn and one S, it has 3 Sn at 2.46 to 2.92 Å and 2 F at 2.86 to 2.98 Å, where F had 2 Sn at 1.98 to 2.50 Å and 2 F at 2.97 to 3.02 Å, and lies 0.8 Å off the site, and one F atom has moved 1.2 Å towards the defect's site. At a charge of +3, it has 3 Sn at 2.55 to 2.64 Å and 4 F at 2.79 to 3.04 Å, where F had 2 Sn at 1.98 to 2.50 Å and 2 F at 2.81 to 2.97 Å, and lies 0.8 Å off the site, and one F atom has moved 1.1 Å towards the defect's site.", "At a charge of 0 the defect can capture an electron from the conduction-band bottom, which frees 2.78 eV. The atoms then move, by 4.9 amu^½ Å in mass-weighted distance, and give 1.23 eV to phonons, so the emission peaks at 1.55 eV. Of that relaxation, 0.40 eV is the correction for the cell's size, mostly for the ions' polarisation beyond it. The motion and its forces are only those within the cell. By the forces that set off that motion, the phonons' mean energy is 44 meV, and so the Huang–Rhys factor is 28. That makes the band 0.55 eV wide at half its height in the cold, and 0.66 eV at 300 K. The two states' parabolas cross 0.49 eV up, which is the classical barrier to capture without light. Any error in HSE06's gap passes into these energies. Stiff modes rule the phonons' mean energy, so the Huang–Rhys factor is a lower bound. The electron is taken from its band's edge, though by this method it first traps itself in this crystal, by 1.23 eV, which would lower the zero-phonon line by as much. In our tests in GaN, this method's emission peaks were 0.15 to 0.9 eV too low.", "F₂ is taken as no richer than at 1000 K and 1 bar, and all else is at 0 K. With the Fermi level less than 0.60 eV above the valence-band top, or less than 1.30 eV below the conduction-band bottom, its energy is below zero, so it would form until it had pushed the Fermi level back.", "The level (+3/+2) lies inside r²SCAN's own valence band, and would leave the gap if it moved with that edge to HSE06's. By this method, the last hole at a charge of +3 and +2 is bound hardly more deeply, if at all, than one that traps itself in the perfect crystal, which gains 1.03 eV with its self-interaction avoided. So it may belong or pass to the host, and those charges may not be stable. The charge 0 is stable by only 0.02 eV, which is within this method's error, so it may not be stable at all. Only the nearest neighbours are listed, so longer bonds may be left out. HSE06 often makes so wide a gap too narrow, by a few tenths of an eV or, in the widest, by over 2 eV, so levels may lie further from one edge or both than is given, and one just inside the true gap may be missed. The edges' error also passes into the formation energies of charged states, and of those with a shallow or localised carrier."]}, "run_times": {"this_property": ["Our DFT code, r²SCAN single point (22 atoms, 32 k-points): 10 s on 4 vCPUs (AMD EPYC).", "Our DFT code, r²SCAN single point (22 atoms, 120 k-points): 9 s on 16 vCPUs (AMD EPYC).", "Our DFT code, r²SCAN single point with band energies, 2 runs (22 atoms, 32 k-points): 7 s (bands at 31 k-points) and 12 s (bands at 90 k-points) on 16 vCPUs (AMD EPYC).", "Our DFT code, r²SCAN single point with band energies (22 atoms, 60 k-points, bands at 4 k-points): 14 s on 4 vCPUs (AMD EPYC 9R45).", "Our DFT code, HSE06 single point with band energies (22 atoms, 18 k-points, bands at 4 k-points): 97 s on 16 vCPUs (Intel Xeon).", "Our DFT code, r²SCAN DFPT Γ-point phonons, permittivity and Born charges with their ground state (22 atoms, 32 k-points, further k-points of its own for the field's response): 2.0 min on 4 vCPUs (Intel Xeon 6975P-C).", "pydefect, finite-size charge corrections, 21 runs: 2 to 3 s each on 4 vCPUs (AMD EPYC), summing to 52 s.", "Our DFT code, r²SCAN+rVV10 single point, 6 runs (88 atoms, 1 k-point): from 35 s to 3.2 min (spin-polarised) on 4 vCPUs (Intel Xeon), summing to 9.1 min.", "Our DFT code, r²SCAN+rVV10 single point with band energies (22 atoms, 60 k-points, bands at 4 k-points): 59 s on 4 vCPUs (Intel Xeon).", "Its runs, timed or not, include those on the perfect crystal, and any on an element, but not those behind its hull of competing phases."]}}